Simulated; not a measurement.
{"formula": "SrBiO3", "space_group": "C2/m", "property": "Seebeck coefficient against doping and temperature", "of": {"carriers": "holes"}, "method": {"name": "Boltzmann equation at a constant relaxation time, on HSE06's bands with spin–orbit coupling, as our own script fitted them to its levels and r²SCAN's", "program": "The DFT code and BoltzTraP2 26.3.1", "known_error": "In our tests on 16 doped crystals with gaps under 1 eV in r²SCAN, it missed 66 measured coefficients by 20 μV/K in the median, and nine in ten by under 70."}, "notes": ["BoltzTraP2 interpolated the bands from 597 k-points that symmetry leaves distinct, and misses further points near the edges by about 1 meV.", "Each mass is that of one parabolic band with as many holes and the same conductivity or Seebeck coefficient. Those are of the holes alone, and count the undoped crystal's own among them.", "The values without an axis are for grains of all orientations side by side. In so low a symmetry the axes are the conductivity's principal ones, which are found anew at each doping and temperature.", "While one sign of carrier conducts, the coefficient depends on how the relaxation time changes with energy, and not on its length. The second set of values has scattering in proportion to the density of states, which in doped crystals missed measurements by more, nearly always falling short, and sometimes had the wrong sign.", "The highest power factor is sought among the dopings of 10¹⁷ to 10²¹ per cm³ that give the coefficient the carriers' own sign, and leave the Fermi level within 0.5 eV of the gap.", "Doping only moves the Fermi level in the static crystal's bands, which is crude at 10²¹ per cm³. Phonon drag and polarons are left out, and whether the crystal can be so doped or so heated isn't calculated."], "caution": "Some of these results are doubtful; see the notes after them.", "structure": {"cell": {"a": 10.366, "b": 6.044, "c": 6.062, "beta": 124.71}, "sites": [["Sr", "4i", 0.2475, 0, 0.7265], ["Bi", "2a", 0, 0, 0], ["Bi", "2d", 0, 0.5, 0.5], ["O", "4i", 0.264, 0, 0.1539], ["O", "8j", 0.0637, 0.2569, 0.3272]], "relaxed_in": "r²SCAN", "starting_structure": "a calculated one from the Alexandria database"}, "values": {"net_doping_per_cm3": [1e+18, 1e+19, 1e+20, 1e+21], "seebeck_coefficient_microvolt_per_K": {"300 K": [627, 429, 233, 64], "600 K": [695, 497, 300, 112], "900 K": [536, 531, 336, 141]}, "seebeck_coefficient_with_scattering_by_density_of_states_microvolt_per_K": {"300 K": [593, 396, 210, 45], "600 K": [670, 475, 279, 98], "900 K": [-212, 487, 320, 132]}, "seebeck_coefficient_by_axis_microvolt_per_K": {"best conducting": {"300 K": [625, 427, 230, 57], "600 K": [688, 490, 292, 102], "900 K": [605, 523, 326, 132]}, "second": {"300 K": [623, 425, 229, 54], "600 K": [685, 487, 289, 98], "900 K": [502, 518, 322, 127]}, "third": {"300 K": [723, 526, 330, 136], "600 K": [800, 602, 401, 180], "900 K": [412, 607, 413, 195]}}, "conductivity_over_relaxation_time_1e18_per_ohm_m_s": {"300 K": [0.037, 0.37, 3.7, 35], "600 K": [0.035, 0.35, 3.5, 33], "900 K": [0.041, 0.34, 3.3, 32]}, "conductivity_over_relaxation_time_by_axis_1e18_per_ohm_m_s": {"best conducting": {"300 K": [0.057, 0.57, 5.7, 50], "600 K": [0.053, 0.53, 5.2, 47], "900 K": [0.055, 0.48, 4.8, 43]}, "second": {"300 K": [0.05, 0.5, 4.9, 42], "600 K": [0.045, 0.45, 4.4, 39], "900 K": [0.05, 0.4, 4.0, 36]}, "third": {"300 K": [0.0037, 0.037, 0.41, 11], "600 K": [0.0083, 0.084, 0.89, 14], "900 K": [0.018, 0.12, 1.3, 17]}}, "undoped_seebeck_coefficient_microvolt_per_K": {"600 K": -296, "900 K": -204}, "undoped_seebeck_coefficient_with_scattering_by_density_of_states_microvolt_per_K": {"600 K": -786, "900 K": -521}, "undoped_seebeck_coefficient_by_axis_microvolt_per_K": {"best conducting": {"600 K": -401, "900 K": -275}, "second": {"600 K": 10, "900 K": -8}, "third": {"600 K": -554, "900 K": -352}}, "undoped_conductivity_over_relaxation_time_1e18_per_ohm_m_s": {"600 K": 0.00073, "900 K": 0.03}, "undoped_conductivity_over_relaxation_time_by_axis_1e18_per_ohm_m_s": {"best conducting": {"600 K": 0.001, "900 K": 0.041}, "second": {"600 K": 0.00072, "900 K": 0.029}, "third": {"600 K": 0.00043, "900 K": 0.019}}, "undoped_carriers_of_each_sign_per_cm3": {"600 K": 6100000000000000.0, "900 K": 2.7e+17}, "fermi_level_below_the_valence_band_top_eV": {"300 K": [-0.12, -0.06, 0.0, 0.13], "600 K": [-0.3, -0.18, -0.06, 0.12], "900 K": [-0.49, -0.31, -0.13, 0.1]}, "conductivity_mass_in_electron_masses": {"300 K": [0.76, 0.77, 0.77, 0.82], "600 K": [0.8, 0.8, 0.8, 0.85], "900 K": [0.84, 0.84, 0.84, 0.89]}, "seebeck_mass_in_electron_masses": {"300 K": [2.8, 2.8, 2.7, 2.2], "600 K": [2.4, 2.4, 2.4, 2.1], "900 K": [2.1, 2.1, 2.1, 1.9]}, "highest_power_factor_over_relaxation_time_1e10_W_per_m_K2_s": {"300 K": 23, "600 K": 47, "900 K": 66}, "doping_at_that_power_factor_per_cm3": {"300 K": 2e+20, "600 K": 5e+20, "900 K": 7e+20}, "seebeck_coefficient_at_that_power_factor_microvolt_per_K": {"300 K": 164, "600 K": 165, "900 K": 173}, "gap_of_these_bands_eV": 0.97}, "ground_state": {"method": "r²SCAN", "program": "dft", "energy_above_hull_meV_per_atom": 19, "magnetic_order": "none"}, "notes_on_the_results": {"notes": ["The bands are r²SCAN's, corrected by a fit to HSE06's own levels at 53 k-points. Near the edges the fit misses a point that is left out of it by about 2 meV, on average.", "The bands have a gap of 0.97 eV, against a gap of 0.55 eV in r²SCAN with spin–orbit coupling. HSE06 was made self-consistent on a thin k-mesh, which can widen a narrow gap by about 0.05 eV.", "Within 0.3 eV of their top, the valence bands have maxima at a point near k = (0.01, 0.49, −0.5) (2 valleys). Here k is in the reciprocal axes of the conventional cell. Valleys with a barrier of under 15 meV between them count as one.", "The undoped crystal's own electrons and holes change the coefficient by 10 μV/K or more up to 10¹⁸ per cm³ at 900 K, and the second set's often at heavier doping and lower temperature too. Those values hang on the gap, and on giving electrons and holes the same relaxation time.", "The undoped values hang on the gap, and the coefficient above all on the assumption that electrons and holes have the same relaxation time. At 600 K they hold only for a perfect crystal, since a real one's defects can outnumber so few carriers. At 600 K the coefficient can be tens of μV/K off, since the sums count no state over 18 kT from the Fermi level. At 300 K the gap is too wide for the sums to give them.", "The remaining notes are on the crystal's structure and ground state.", "The crystal lies 19 meV per atom above another structure of this formula, a measured one (COD 1008815) in space group P2_1/c.", "At its size, the gap in r²SCAN is typically 20 to 40% too narrow, by our tests, and can be under half the real one."]}, "run_times": {"this_property": ["r²SCAN+SOC single point with band energies, 8 runs (10 atoms, 5×5×5 k-mesh): from 8 s (bands at 10 k-points) to 30 s (bands at 149 k-points) on 16 vCPUs (AMD EPYC), summing to 2.5 min.", "Gaussian-process model of a hybrid's correction to the bands, 3 runs: 1 to 2 s each on 4 vCPUs (AMD EPYC), summing to 5 s.", "HSE06+SOC single point with band energies, 2 runs (10 atoms, 3×3×3 k-mesh, light settings): 55 s (bands at 19 k-points) and 65 s (bands at 24 k-points) on 16 vCPUs (AMD EPYC).", "BoltzTraP2, band interpolation and Boltzmann transport (10 atoms, 2 bands, 597 irreducible k-points): 7 s on 4 vCPUs (AMD EPYC).", "BoltzTraP2, band interpolation and search for valleys (10 atoms, 2 bands, 597 irreducible k-points): 5 s on 4 vCPUs (AMD EPYC).", "Together these used 73 vCPU-minutes."]}}